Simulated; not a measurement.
{"formula": "Cs4PbMg3F12", "space_group": "R-3m", "property": "band gap", "method": {"name": "HSE06, without phonons or spin–orbit coupling, but for the values that name the coupling", "program": "dft", "known_error": "In our tests on ten halides of Tl or Pb, HSE06 without spin–orbit coupling missed the measured gap by 0.3 eV on average, either way."}, "notes": ["HSE06's band edges were sought on its k-mesh, at points where the ground state's bands lie at or near their edges, and where its own levels pointed to a narrower gap. So a place that symmetry doesn't fix is usually taken from those bands, and is only rough.", "The change that spin–orbit coupling makes to the gap is from HSE06 made self-consistent with it.", "In our tests on five halides of Tl or Pb, HSE06's gap with the coupling was 0.4 to 1.0 eV narrower than the measured one.", "Coordinates of k are in the reciprocal axes of the conventional cell."], "structure": {"cell": {"a": 6.347, "c": 30.641}, "sites": [["Cs", "6c", 0, 0, 0.1321], ["Cs", "6c", 0, 0, 0.282], ["Pb", "3a", 0, 0, 0], ["Mg", "3b", 0, 0, 0.5], ["Mg", "6c", 0, 0, 0.412], ["F", "18h", 0.1369, 0.8631, 0.4578], ["F", "18h", 0.1514, 0.8486, 0.6213]], "relaxed_in": "r²SCAN", "starting_structure": "a guess, made by putting other elements into another crystal's structure, and relaxing or resizing it with learned potentials"}, "values": {"band_gap_eV": 6.72, "gap_type": "indirect", "valence_top_at": "near k = (0.33, 0.33, 0)", "conduction_bottom_at": "zone-boundary point k = (0, 0, 1.5)", "least_direct_gap_eV": 7.15, "least_direct_gap_at": "zone-boundary point k = (0, 0, 1.5)", "band_gap_with_spin_orbit_eV": 5.99, "least_direct_gap_with_spin_orbit_eV": 6.35}, "ground_state": {"method": "r²SCAN", "program": "dft", "energy_above_hull_meV_per_atom": 0, "band_gap_eV": 5.88, "band_gap_with_spin_orbit_eV": 5.1, "magnetic_order": "none"}, "run_times": {"this_property": ["HSE06 single point with band energies, 2 runs (20 atoms): 17 s (25 k-points, bands at 5 k-points) and 21 s (16 k-points, bands at 2 k-points) on 16 vCPUs.", "HSE06+SOC single point with band energies (20 atoms, 16 k-points, bands at 2 k-points): 3.3 min on 32 vCPUs (Intel Xeon).", "Together these used 1.9 vCPU-hours."]}}